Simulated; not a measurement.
{"formula": "Gd3AgSiS7", "space_group": "P6_3", "property": "Mössbauer parameters", "of": {"nucleus": "155Gd"}, "method": {"name": "r²SCAN", "program": "dft", "known_error": "In our tests its isomer shifts missed 17 measured ones by 0.02 mm/s on average, of a range of 0.7."}, "notes": ["The parameters are for atoms at rest. Velocities are for the γ ray of 86.5 keV. The coupling is eQVzz, for the ground level's tabulated quadrupole moment Q of +1270 mb (Stone, IAEA, INDC(NDS)-0833, 2021).", "The isomer shift is against a source in SmPd₃, from the density at the nucleus by a straight line that is fitted to the measured shifts of 17 sites. Thirteen of those sites are in closely related silicides, and none is in an oxide. In our tests on three metals, Vzz was 0.4 to 1.6 times the measured one.", "Spin–orbit coupling is left out, which can move the gradients at and beside Gd. In our tests it moved some heavy elements' by next to nothing, and Bi's in Bi₂Se₃ by over half.", "The gradients are those of the magnetic state, whose order, uneven filling of the orbitals or slight distortion can give a site a gradient or an asymmetry that the structure's symmetry forbids.", "The remaining notes are on the crystal's structure and ground state.", "The gap in r²SCAN is typically 20 to 30% too narrow, by our tests.", "r²SCAN can choose the wrong magnetic order, or give one to a crystal that really has none."], "caution": "The crystal's structure or ground state is in some doubt; see the notes after the results.", "values": {"sites": {"Gd": {"isomer_shift_mm_per_s": 0.62, "quadrupole_coupling_mm_per_s": -4.25, "Vzz_1e21_V_per_m2": -9.66, "asymmetry": 0.61, "Vzz_axis": "at 27° to its shortest bond (to S)"}}}, "structure": {"cell": {"a": 10.131, "c": 5.685}, "sites": [["Ag", "2a", 0, 0, 0], ["Gd", "6c", 0.1256, 0.3603, 0.4385], ["Si", "2b", "1/3", "2/3", 0.8472], ["S", "2b", "1/3", "2/3", 0.2166], ["S", "6c", 0.0955, 0.2711, 0.9594], ["S", "6c", 0.1123, 0.5884, 0.6991]], "relaxed_in": "r²SCAN", "starting_structure": "a guess, made by putting other elements into another crystal's structure, and relaxing or resizing it with learned potentials"}, "ground_state": {"method": "r²SCAN", "program": "dft", "energy_above_hull_meV_per_atom": 0, "magnetic_order": "ferrimagnetic", "kind_of_order_is_decided_in_this_method": false}, "notes_on_the_results": {"notes": ["No hyperfine field is given, since in our tests at Eu and Gd its contact part was 3 to 8 times the whole measured field.", "The remaining notes are on the crystal's structure and ground state.", "The magnetic order is undecided, since the lowest states are too close to rank with confidence.", "The gap depends on the order: in r²SCAN and on the same k-points, another state, with opposed spins and no net moment, has a gap that is 0.06 eV wider."]}, "run_times": {"this_property": ["r²SCAN single point with electric field gradients (24 atoms, 128 k-points, spin-polarised): 3.3 min on 16 vCPUs (Intel Xeon)."]}}